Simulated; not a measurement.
{"material": "amorphous SiO₂/largely crystalline HfO₂ with an oxide layer of 50% Ba and 50% La, at 3.6×10¹⁴ cations/cm²", "family": "thinner and thicker dipole layers between amorphous silica and largely crystalline hafnia", "design": {"dopant": "La", "codopant": "Ba", "share": 50, "cations": 4}, "added_cations_1e14_per_cm2": {"Ba": 1.81, "La": 1.81}, "method": "Learned potentials made this structure. NEP89 quenched the two films, and PET-MAD relaxed them, and then, with every mass set to 25 u, melted the middle of the stack at 5000 K, held it at 3200 K for 4.5 ps, cooled it to 1400 K in 9 ps and then to 100 K, and relaxed it. r²SCAN at 500 eV (PAW, Γ point, dipole correction) then relaxed it for up to 12 steps, towards 0.12 eV/Å. Atoms tagged 0 stayed where the potentials put them, and those tagged 2 moved as one body. The undoped stacks' and crystalline oxides' values were calculated beforehand in the DFT code, with the same PAW files. A threshold shift is the vacuum step of a blank, which is the same stack with a layer of HfO₂, less this stack's. The blank's layer has as many cations as this one. What HSE06 adds to the blank is taken from a blank with eight. No cell was tested for whether bonds still join the silica to the hafnia.", "check_against_measurements": "At this dose the method failed its check. With La, Al and Y, mean shifts from the blank were 0.165 V off, where predicting no shift gives 0.166, though the three came out in the measured order. From the stack with no layer, which wasn't the check's zero, they were 0.05 V off. The measured values were interpolated or scaled from other doses, and the other elements and quantities are unchecked at this one. No measured shift was compared for Ba. Measured with La alone, in other stacks: −55 mV for each 10¹⁴/cm² (Suarez-Segovia et al., IEEE Electron Device Letters), and −0.35 V from a cap of unknown dose (Sato et al., VLSI Symposium 2008).", "limits": "There is no silicon channel, gate metal or fixed charge, and the layer was put at the interface by hand. The potentials have no explicit long-range electrostatics. PET-MAD's energies favour large dipoles more than r²SCAN's do, so it probably exaggerates differences between layers. The slab's free faces can set its gap. The melt's height is fixed by an assumed volume for each oxide, which the added thickness mostly repeats.", "note": "This is one small glass. Its step scatters from glass to glass by 0.6 to 1.2 V, depending on the layer, so only the mean of many is a prediction. A state's shares are as the DFT code divides it among the atoms, and another division would give other shares.", "zero_of_the_shifts": "The blank only adds HfO₂ to HfO₂, which should shift nothing, yet its vacuum step lies 0.21 ± 0.05 V from that of the stack with no layer, for an unknown cause. So the zero of these shifts is unsure by about that much, and those from the blank were mostly more negative than the measured ones.", "threshold_shift_of_all_cells_V": {"mean": -0.642, "standard_error": 0.069, "cells": 128, "mean_from_the_stack_with_no_layer": -0.429}, "r2SCAN": {"vacuum_step_hafnia_less_silica_eV": -1.386, "slab_gap_eV": 3.529, "highest_filled_state_shares": {"Si": 0.05, "O": 0.94, "Hf": 0.0, "La": 0.0, "Ba": 0.02}, "lowest_empty_state_shares": {"Si": 0.0, "O": 0.39, "Hf": 0.61, "La": 0.0, "Ba": 0.0}, "threshold_shift_V": -0.572, "largest_force_left_eV_per_angstrom": 0.1, "dopants": {"Ba": {"effective_coordination_number": 8.14, "oxygen_bond_angstrom": 2.88, "share_of_its_oxygens_on_Si": 0.65, "share_of_its_oxygens_on_Hf": 0.41}, "La": {"effective_coordination_number": 5.38, "oxygen_bond_angstrom": 2.409, "share_of_its_oxygens_on_Si": 0.5, "share_of_its_oxygens_on_Hf": 0.58}}, "Si_O_Si_bridges": 44, "oxygens_on_one_Si": 9, "O_O_bonds": 0}, "structure_from_the_learned_potentials": {"cell_angstrom": [10.5, 10.5, 28.0], "elements": "Si Si Si O Si O Si O O O O Si Si Si Si O O Si O Si Si O O Si O Si O O Si O O Si O Si O Si Si O Si Si Si O O O O O O O O Si O O O O Si O O O O O O O O O O O O O O O O O O Hf Hf O O O O O O O O O Hf O O O O O O O O Hf O O O Hf O Hf O O Hf O Hf Hf Hf O O O Hf O O Hf Hf O O Hf O O Hf Hf O O O Hf Hf O O Hf Hf O Hf O O O O Hf Hf O O Hf O O La O La O O Ba O O Ba", "tags": "101111000111011101011101101001101000010001110000010101001001000001010111211112112111222122212111221211221122222222112222112121111211212112121221111111111", "positions_angstrom": [[3.498, 7.705, 10.811], [4.583, 10.281, 6.12], [5.574, 5.957, 11.049], [0.857, 1.561, 10.306], [1.615, 9.369, 12.446], [8.304, 4.161, 10.1], [7.96, 3.932, 8.506], [3.571, 0.845, 5.362], [2.392, 4.998, 7.624], [1.837, 2.726, 12.636], [5.819, 6.782, 9.676], [8.287, 7.234, 11.751], [2.43, 1.911, 5.879], [4.143, 0.098, 11.297], [4.308, 3.11, 10.377], [3.296, 0.659, 9.933], [4.439, 0.126, 7.723], [1.378, 2.869, 11.105], [9.932, 1.533, 7.378], [9.124, 4.355, 11.546], [10.49, 0.196, 10.346], [4.338, 6.705, 11.841], [4.771, 2.489, 8.901], [9.461, 10.233, 15.371], [5.188, 4.407, 10.803], [3.667, 1.329, 8.525], [3.188, 6.607, 9.652], [2.744, 3.464, 5.451], [8.448, 7.494, 6.677], [7.844, 8.355, 12.832], [2.86, 10.463, 12.396], [3.612, 7.319, 6.407], [2.05, 8.089, 11.464], [7.721, 10.218, 5.939], [0.664, 5.128, 5.758], [2.115, 6.365, 8.456], [6.062, 6.389, 8.146], [8.55, 3.692, 12.82], [2.249, 4.91, 5.999], [8.604, 1.15, 8.232], [9.87, 1.815, 5.775], [2.704, 3.501, 10.314], [0.384, 9.39, 9.425], [8.955, 7.881, 10.424], [9.361, 3.34, 5.437], [0.924, 1.578, 5.31], [7.606, 2.42, 8.047], [9.434, 7.773, 7.955], [8.337, 8.736, 5.637], [10.173, 7.919, 9.332], [4.711, 6.505, 7.286], [4.509, 1.989, 11.564], [7.852, 10.403, 7.551], [0.253, 10.08, 11.855], [9.651, 4.77, 6.181], [9.295, 4.494, 7.754], [0.715, 6.652, 9.272], [6.132, 10.405, 5.593], [3.072, 6.178, 5.351], [9.394, 6.036, 12.065], [4.128, 8.732, 5.821], [7.008, 7.414, 7.371], [8.808, 6.131, 5.847], [6.715, 4.896, 8.135], [2.352, 7.602, 7.417], [1.496, 8.638, 13.841], [8.712, 0.802, 5.195], [5.433, 10.404, 12.354], [2.51, 1.845, 7.506], [9.039, 0.713, 9.752], [6.957, 6.22, 11.824], [0.217, 4.031, 11.09], [8.633, 1.6, 22.731], [0.357, 5.106, 17.05], [8.276, 10.286, 18.724], [9.179, 8.624, 19.083], [2.291, 4.619, 17.591], [8.603, 3.351, 20.777], [1.403, 9.88, 17.975], [8.405, 0.332, 14.338], [0.948, 8.586, 22.805], [5.732, 1.115, 14.987], [10.071, 5.011, 19.136], [2.067, 1.8, 18.408], [4.757, 5.089, 21.261], [8.636, 8.593, 22.741], [8.6, 10.34, 20.785], [4.442, 8.792, 18.999], [5.877, 3.342, 20.965], [3.387, 1.593, 22.743], [8.606, 6.851, 20.776], [4.101, 10.397, 16.877], [0.633, 6.845, 20.976], [3.388, 3.298, 18.682], [3.478, 4.347, 14.337], [1.403, 5.83, 15.48], [3.388, 8.584, 22.731], [7.347, 6.842, 22.357], [4.565, 1.554, 19.062], [10.013, 5.097, 21.262], [6.544, 10.223, 17.802], [3.652, 7.351, 16.444], [7.341, 3.346, 22.357], [3.354, 6.822, 20.783], [6.179, 4.667, 17.697], [3.204, 10.389, 18.689], [10.013, 8.592, 21.274], [3.347, 10.346, 20.786], [3.348, 3.333, 20.777], [3.386, 5.08, 22.737], [10.013, 1.594, 21.269], [0.946, 1.595, 22.8], [0.943, 5.094, 22.795], [7.344, 10.344, 22.365], [5.291, 8.405, 17.102], [6.114, 8.734, 15.245], [0.625, 3.344, 20.979], [2.098, 10.34, 22.375], [6.197, 8.59, 22.789], [0.626, 10.342, 20.991], [8.779, 3.466, 18.602], [3.514, 5.319, 16.017], [6.192, 5.093, 22.786], [10.371, 6.959, 17.48], [8.633, 5.101, 22.728], [8.624, 6.672, 18.578], [5.599, 1.342, 16.922], [8.62, 5.062, 16.973], [7.473, 5.006, 19.184], [2.096, 6.836, 22.368], [6.706, 9.947, 13.812], [10.312, 3.091, 17.169], [4.756, 1.594, 21.267], [6.856, 7.239, 17.729], [6.194, 1.599, 22.79], [9.555, 1.484, 19.09], [9.542, 8.642, 15.397], [4.764, 8.588, 21.264], [0.436, 1.161, 17.398], [5.872, 10.343, 20.981], [0.484, 0.43, 15.491], [2.097, 3.34, 22.366], [5.879, 6.838, 20.966], [4.711, 4.866, 19.029], [3.694, 2.137, 13.791], [7.053, 2.738, 17.709], [1.312, 8.324, 16.084], [4.521, 3.216, 16.933], [4.298, 9.06, 10.59], [7.761, 6.412, 14.793], [9.068, 0.248, 16.941], [5.556, 5.528, 16.035], [1.603, 5.653, 12.845]]}, "structure_after_r2SCAN": {"cell_angstrom": [10.5, 10.5, 28.0], "elements": "Si Si Si O Si O Si O O O O Si Si Si Si O O Si O Si Si O O Si O Si O O Si O O Si O Si O Si Si O Si Si Si O O O O O O O O Si O O O O Si O O O O O O O O O O O O O O O O O O Hf Hf O O O O O O O O O Hf O O O O O O O O Hf O O O Hf O Hf O O Hf O Hf Hf Hf O O O Hf O O Hf Hf O O Hf O O Hf Hf O O O Hf Hf O O Hf Hf O Hf O O O O Hf Hf O O Hf O O La O La O O Ba O O Ba", "tags": "101111000111011101011101101001101000010001110000010101001001000001010111211112112111222122212111221211221122222222112222112121111211212112121221111111111", "positions_angstrom": [[3.53, 7.662, 10.742], [4.583, 10.281, 6.12], [5.586, 5.906, 11.024], [0.869, 1.472, 10.316], [1.637, 9.242, 12.398], [8.333, 4.09, 10.105], [7.96, 3.932, 8.506], [3.571, 0.845, 5.362], [2.392, 4.998, 7.624], [1.841, 2.501, 12.7], [5.822, 6.769, 9.676], [8.314, 7.115, 11.704], [2.43, 1.911, 5.879], [4.156, 0.005, 11.235], [4.309, 3.053, 10.401], [3.288, 0.638, 9.917], [4.439, 0.126, 7.723], [1.385, 2.725, 11.19], [9.932, 1.533, 7.378], [9.128, 4.292, 11.562], [10.482, 0.127, 10.352], [4.38, 6.704, 11.813], [4.771, 2.489, 8.901], [9.43, 9.72, 15.199], [5.167, 4.367, 10.81], [3.667, 1.329, 8.525], [3.214, 6.521, 9.632], [2.744, 3.464, 5.451], [8.448, 7.494, 6.677], [7.801, 8.183, 12.773], [2.877, 10.337, 12.34], [3.612, 7.319, 6.407], [2.067, 8.03, 11.346], [7.721, 10.218, 5.939], [0.664, 5.128, 5.758], [2.115, 6.365, 8.456], [6.062, 6.389, 8.146], [8.473, 3.752, 12.873], [2.249, 4.91, 5.999], [8.604, 1.15, 8.232], [9.87, 1.815, 5.775], [2.7, 3.437, 10.433], [0.388, 9.353, 9.406], [8.966, 7.82, 10.407], [9.361, 3.34, 5.437], [0.924, 1.578, 5.31], [7.606, 2.42, 8.047], [9.434, 7.773, 7.955], [8.337, 8.736, 5.637], [10.181, 7.886, 9.324], [4.711, 6.505, 7.286], [4.575, 1.884, 11.528], [7.852, 10.403, 7.551], [0.257, 9.971, 11.853], [9.651, 4.77, 6.181], [9.295, 4.494, 7.754], [0.717, 6.617, 9.265], [6.132, 10.405, 5.593], [3.072, 6.178, 5.351], [9.45, 5.951, 11.994], [4.128, 8.732, 5.821], [7.008, 7.414, 7.371], [8.808, 6.131, 5.847], [6.715, 4.896, 8.135], [2.352, 7.602, 7.417], [1.58, 8.411, 13.745], [8.712, 0.802, 5.195], [5.423, 10.238, 12.291], [2.51, 1.845, 7.506], [9.042, 0.682, 9.75], [7.005, 6.068, 11.748], [0.207, 3.871, 11.206], [8.582, 0.996, 22.585], [0.285, 4.53, 16.863], [8.272, 9.637, 18.586], [9.255, 8.02, 18.986], [2.211, 4.066, 17.456], [8.552, 2.747, 20.63], [1.363, 9.304, 17.836], [8.338, -0.051, 14.305], [0.897, 7.982, 22.658], [5.68, 0.685, 14.943], [10.039, 4.427, 18.974], [2.031, 1.22, 18.249], [4.706, 4.484, 21.115], [8.586, 7.989, 22.594], [8.549, 9.736, 20.638], [4.402, 8.208, 18.873], [5.826, 2.738, 20.818], [3.336, 0.989, 22.597], [8.555, 6.247, 20.629], [4.084, 9.818, 16.773], [0.582, 6.241, 20.829], [3.315, 2.74, 18.527], [3.609, 4.146, 14.196], [1.391, 5.341, 15.36], [3.338, 7.98, 22.585], [7.296, 6.238, 22.211], [4.512, 0.984, 18.918], [9.962, 4.493, 21.116], [6.516, 9.675, 17.708], [3.582, 6.893, 16.334], [7.29, 2.742, 22.211], [3.303, 6.218, 20.637], [6.152, 4.066, 17.58], [3.161, 9.797, 18.554], [9.962, 7.988, 21.128], [3.296, 9.741, 20.64], [3.297, 2.729, 20.631], [3.336, 4.476, 22.591], [9.963, 0.99, 21.123], [0.895, 0.991, 22.653], [0.893, 4.49, 22.649], [7.294, 9.74, 22.219], [5.29, 7.892, 16.967], [6.04, 8.291, 15.118], [0.574, 2.74, 20.832], [2.047, 9.736, 22.228], [6.147, 7.986, 22.642], [0.575, 9.738, 20.845], [8.746, 2.876, 18.464], [3.479, 4.911, 15.965], [6.141, 4.489, 22.64], [10.254, 6.375, 17.246], [8.583, 4.497, 22.582], [8.588, 6.104, 18.441], [5.549, 0.79, 16.888], [8.516, 4.459, 16.848], [7.428, 4.429, 19.054], [2.046, 6.232, 22.222], [6.615, 9.614, 13.765], [10.254, 2.514, 17.022], [4.705, 0.99, 21.121], [6.914, 6.841, 17.64], [6.143, 0.995, 22.644], [9.508, 0.873, 18.94], [9.543, 8.135, 15.097], [4.714, 7.984, 21.118], [0.384, 0.59, 17.276], [5.821, 9.739, 20.834], [0.428, -0.053, 15.362], [2.046, 2.736, 22.22], [5.828, 6.234, 20.82], [4.664, 4.272, 18.899], [3.81, 1.912, 13.759], [7.011, 2.146, 17.607], [1.248, 7.813, 15.948], [4.457, 2.668, 16.781], [4.303, 9.012, 10.446], [7.732, 5.842, 14.593], [9.071, -0.443, 16.823], [5.534, 5.107, 16.036], [1.766, 5.53, 12.734]]}, "run_times": ["melt and quench of 2 cells with the learned potential PET-MAD, 64 runs (153 atoms): 1,863 to 4,908 s each on 4 vCPUs (AMD EPYC, Intel Xeon).", "r²SCAN relaxation, 128 runs (153 atoms): 119 to 816 s each on 16 vCPUs (AMD EPYC, Intel Xeon).", "HSE06 single point, 4 runs (153 atoms): 329 to 444 s each on 16 vCPUs (AMD EPYC)."]}